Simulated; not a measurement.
{"formula": "La2MgP2", "space_group": "P4/mbm", "property": "orbital make-up of the electronic states", "method": {"name": "r²SCAN, with Löwdin's projections of the states", "program": "our DFT code", "known_error": "In our tests on 61 crystals, our DFT code and VASP agreed within 0.05 eV on a centre and 1 point on a share nine times in ten, but another choice of orbitals often changes a share by 10 to 60% of itself, and typically moves a centre by 0.1 eV, or by 0.3 for an early metal's d and 0.7 for a metal's p."}, "notes": ["Our DFT code projects the states on free atoms' orbitals, made orthogonal by Löwdin's method, and our own script averages over energy, so counts and shares are approximate.", "A shell's centre is the mean energy of the middle 80% of its filled states, over all its element's atoms, and its marks are the means around their 10% and 90% points. Its count includes its share of the bonds, so a formally empty shell has one too.", "Energies are from the Fermi level, and states are counted down to −12 eV, or −17 for La 5d and P 3p. A shell may have gaps between its marks, so its centre is a mean and needn't be a level. Weight in a distant band can pull a mark far out, and the centre too.", "Densities of states are of both spins, and are converged to about 5%, except beside narrow peaks and in dips. Those at the Fermi level are averaged over about 0.1 eV, so beside a steep edge they take in its tail.", "The rest of the states lies in shells that aren't named, such as most elements' outer s, or in no orbital, as between the atoms. Most metals' empty p shells aren't projected on, so their neighbours' counts and shares take in part of that weight.", "The d shell of La is wide enough to take in part of the neighbours' states, so its weight in the filled states and at the Fermi level can be too high.", "The f shell of La is empty in the free atom, so its count is mixed in from other states, and its weight in the filled states and at the Fermi level depends much on the projection."], "values": {"filled_shells": {"La 5d": {"electrons_per_atom": 2.2, "centre_eV": null, "lower_mark_eV": null, "upper_mark_eV": -0.5}, "La 4f": {"electrons_per_atom": 0.2, "centre_eV": -1.99, "lower_mark_eV": -5.0, "upper_mark_eV": -0.5}, "P 3p": {"electrons_per_atom": 3.9, "centre_eV": -2.68, "lower_mark_eV": -4.1, "upper_mark_eV": -1.5}}, "states_at_the_fermi_level_per_eV_per_atom": 0.12, "mean_states_per_eV_per_atom_in_ranges_from_the_fermi_level": {"−1.5 to 0 eV": 0.29, "−0.3 to 0 eV": 0.19, "0 to 0.3 eV": 0.14, "0 to 1.5 eV": 0.49}, "shares_at_the_fermi_level_percent": {"La 5d": 55, "P 3p": 17, "La 4f": 8, "the rest": 19}, "states_at_the_fermi_level_per_eV_per_atom_of_its_element": {"La 5d": 0.17, "La 4f": 0.026, "P 3p": 0.052}}, "structure": {"cell": {"a": 7.778, "c": 4.039}, "sites": [["La", "4g", 0.1511, 0.6511, 0], ["Mg", "2b", 0, 0, 0.5], ["P", "4h", 0.3395, 0.8395, 0.5]], "relaxed_in": "r²SCAN", "starting_structure": "a calculated one from the Alexandria database"}, "ground_state": {"method": "r²SCAN", "program": "our DFT code", "energy_above_hull_meV_per_atom": 123, "magnetic_order": "none"}, "notes_on_the_results": {"notes": ["Part of La 5d lies far down, among the s bands, which pull its lower mark down to −8.2 eV, and can pull its centre too, which comes out at −2.76 eV, so neither is given as a value.", "Within 1.5 eV of the Fermi level the density of states, per eV and atom and averaged over about 0.1 eV, is highest (1.42) at +1.45 eV. Within 1.5 eV of the Fermi level it is lowest (0.031) at −1.25 eV."]}, "run_times": {"this_property": ["Our DFT code, r²SCAN single point with density of states (10 atoms, 225 k-points, 1,296-point k-mesh for the density of states): 25 s on 16 vCPUs (Intel Xeon)."]}}